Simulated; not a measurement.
{"material": "amorphous SiO₂/largely crystalline HfO₂ with an oxide layer of Y", "family": "dipole layers between amorphous silica and largely crystalline hafnia", "design": {"dopant": "Y", "codopant": null, "share": 50}, "added_cations_1e14_per_cm2": {"Y": 7.26}, "method": "Learned potentials made this structure. NEP89 quenched the two films, and PET-MAD relaxed them, and then, with every mass set to 25 u, melted the middle of the stack at 5000 K, held it at 3200 K for 4.5 ps, cooled it to 1400 K in 9 ps and then to 100 K, and relaxed it. r²SCAN at 500 eV (PAW, Γ point, dipole correction) then relaxed it for up to 12 steps, towards 0.12 eV/Å. Atoms tagged 0 stayed where the potentials put them, and those tagged 2 moved as one body. The undoped stacks' and crystalline oxides' values were calculated beforehand in the DFT code, with the same PAW files. A threshold shift is the vacuum step of a blank, which is the same stack with a layer of HfO₂, less this stack's.", "check_against_measurements": "This method missed its check: for six elements, differences between mean shifts were 0.32 V off, where 0.25 was allowed and predicting no change gives 0.44. That supports a large change's direction, and not its size. The other quantities are unchecked. Measured with Y alone, in other stacks: −0.14 V for 0.1 nm of its oxide, and −0.22 V for 0.7 nm (Zheng et al., IEEE Transactions on Electron Devices, 2022).", "limits": "There is no silicon channel, gate metal or fixed charge, and the layer was put at the interface by hand. The potentials have no explicit long-range electrostatics. PET-MAD's energies favour large dipoles more than r²SCAN's do, so it probably exaggerates differences between layers. The slab's free faces can set its gap. The melt's height is fixed by an assumed volume for each oxide, which the added thickness mostly repeats.", "note": "This is one small glass. Its step scatters from glass to glass by 0.6 to 1.2 V, depending on the layer, so only the mean of many is a prediction. A state's shares are as the DFT code divides it among the atoms, and another division would give other shares.", "zero_of_the_shifts": "The blank only adds HfO₂ to HfO₂, which should shift nothing, yet its vacuum step lies 0.26 ± 0.05 V from that of the stack with no layer, for an unknown cause. So the zero of these shifts is unsure by about that much, and those from the blank were mostly more negative than the measured ones.", "threshold_shift_of_all_cells_V": {"mean": -0.468, "standard_error": 0.07, "cells": 128, "mean_from_the_stack_with_no_layer": -0.203}, "r2SCAN": {"vacuum_step_hafnia_less_silica_eV": -0.377, "slab_gap_eV": 4.085, "highest_filled_state_shares": {"O": 0.95, "Si": 0.0, "Hf": 0.04, "Y": 0.01}, "lowest_empty_state_shares": {"O": 0.65, "Si": 0.15, "Hf": 0.08, "Y": 0.12}, "threshold_shift_V": -0.599, "largest_force_left_eV_per_angstrom": 0.069, "dopants": {"Y": {"effective_coordination_number": 5.0, "oxygen_bond_angstrom": 2.239, "share_of_its_oxygens_on_Si": 0.41, "share_of_its_oxygens_on_Hf": 0.66}}, "Si_O_Si_bridges": 42, "oxygens_on_one_Si": 12, "O_O_bonds": 0}, "structure_from_the_learned_potentials": {"cell_angstrom": [10.5, 10.5, 29.0], "elements": "O O O O O O Si O Si Si Si O O O O O Si Si Si O O O O O O Si Si Si O O O Si O O O O Si O O O O Si O O O O Si Si O O Si Si O O Si O O O O O Si Si Si Si O O O Si O O O Si O O Hf O O Hf O Hf O O O Hf O Hf O O O O Hf O Hf Hf Hf Hf O O O O O O Hf O O O Hf O Hf O O O O Hf O O Hf Hf O O O Hf O O Hf O Hf O O O Hf Hf O O O Hf Hf O O O O Hf O O O Y O Y Y O O Y O O Y O O O Y O O O Y Y", "tags": "10111001101101000101001001100010000101111001000010001111001111100101010121112212222122111221211121121122211112112222121221122112211122122111222111111111111111111111", "positions_angstrom": [[7.694, 2.578, 9.719], [5.072, 6.774, 6.403], [6.201, 5.668, 9.104], [7.337, 4.475, 11.255], [0.776, 7.816, 11.752], [7.881, 7.636, 6.065], [1.552, 8.604, 6.408], [5.69, 7.793, 10.682], [4.76, 5.026, 9.351], [4.148, 9.952, 6.24], [8.362, 0.153, 11.598], [3.242, 7.65, 11.662], [2.979, 3.093, 6.31], [3.036, 2.949, 11.599], [3.766, 5.393, 8.132], [9.77, 1.144, 8.497], [4.413, 2.364, 6.541], [2.662, 0.719, 16.147], [8.202, 1.289, 8.901], [4.187, 5.605, 10.759], [1.189, 4.68, 7.892], [5.832, 3.13, 6.233], [1.265, 10.217, 12.553], [2.469, 7.542, 7.272], [9.342, 5.638, 5.344], [1.85, 6.758, 11.221], [4.124, 1.725, 11.566], [9.357, 4.074, 5.791], [6.7, 7.83, 8.257], [0.802, 9.751, 7.271], [1.397, 6.45, 9.7], [0.252, 5.694, 8.753], [4.373, 0.968, 5.693], [9.897, 6.681, 7.752], [2.63, 5.498, 5.809], [8.102, 6.897, 10.4], [3.447, 0.871, 8.694], [5.744, 2.246, 11.731], [0.656, 9.878, 9.919], [5.214, 3.543, 9.743], [9.239, 5.755, 12.395], [7.42, 2.819, 6.513], [1.883, 1.278, 8.511], [3.551, 4.228, 13.832], [0.444, 3.66, 5.703], [4.423, 2.023, 8.13], [1.805, 4.212, 6.435], [0.62, 0.262, 8.511], [7.164, 10.271, 12.611], [3.784, 10.035, 7.833], [9.432, 7.019, 6.212], [6.34, 7.835, 6.679], [3.983, 0.781, 12.851], [9.728, 4.982, 9.816], [6.72, 7.097, 9.633], [1.846, 5.434, 12.154], [8.34, 2.939, 5.105], [7.462, 1.465, 7.446], [5.501, 6.641, 12.989], [3.848, 0.792, 10.262], [2.436, 3.975, 12.73], [8.649, 5.448, 10.968], [4.715, 6.888, 11.615], [3.541, 6.37, 6.858], [8.438, 3.956, 7.189], [7.895, 0.112, 9.994], [2.795, 9.296, 5.535], [6.541, 3.212, 10.63], [5.598, 9.187, 6.115], [9.322, 9.328, 11.8], [0.24, 7.899, 5.669], [0.415, 9.368, 11.461], [7.59, 3.187, 21.877], [8.387, 6.226, 15.206], [2.777, 3.208, 19.548], [3.233, 7.354, 14.605], [7.589, 10.188, 21.877], [3.751, 1.433, 22.374], [1.055, 9.258, 19.727], [1.086, 6.682, 23.469], [7.633, 1.435, 23.834], [10.118, 6.684, 22.075], [10.117, 3.184, 22.077], [8.0, 3.147, 19.688], [2.38, 4.933, 23.845], [1.086, 3.182, 23.47], [9.76, 9.097, 17.48], [8.667, 3.133, 17.79], [6.376, 1.928, 19.562], [7.633, 4.935, 23.832], [6.34, 3.182, 23.464], [3.599, 8.353, 20.375], [9.003, 4.933, 22.361], [9.804, 10.017, 19.289], [7.991, 4.825, 16.758], [6.702, 0.034, 19.96], [10.44, 1.433, 23.89], [3.624, 6.145, 16.961], [10.115, 0.935, 17.865], [5.194, 1.432, 23.895], [2.282, 9.74, 15.527], [5.053, 10.2, 18.984], [1.086, 10.182, 23.47], [10.439, 4.934, 23.891], [2.34, 6.686, 21.888], [3.451, 5.113, 19.956], [0.087, 2.624, 16.941], [8.86, 4.936, 20.299], [8.56, 0.11, 16.492], [10.116, 10.182, 22.078], [1.026, 3.449, 13.344], [3.414, 1.448, 20.267], [4.864, 10.183, 22.082], [6.34, 6.682, 23.463], [2.38, 1.436, 23.846], [5.193, 8.432, 23.895], [9.622, 7.471, 16.42], [9.003, 1.433, 22.362], [8.88, 1.272, 20.263], [2.338, 3.187, 21.886], [7.591, 6.687, 21.877], [4.938, 5.349, 18.288], [2.885, 8.581, 17.994], [2.381, 8.435, 23.843], [3.752, 8.432, 22.372], [8.679, 8.414, 20.184], [7.705, 6.583, 19.706], [5.193, 4.932, 23.895], [7.632, 8.434, 23.831], [0.83, 6.882, 17.614], [3.007, 10.02, 19.476], [2.274, 7.662, 16.38], [10.439, 8.432, 23.892], [4.864, 3.183, 22.082], [9.485, 1.426, 15.332], [6.34, 10.182, 23.464], [9.004, 8.433, 22.361], [9.202, 1.426, 12.076], [6.789, 1.024, 16.114], [6.826, 4.61, 18.829], [4.864, 6.682, 22.08], [3.751, 4.932, 22.373], [2.338, 10.189, 21.887], [5.882, 6.932, 19.138], [5.428, 9.214, 14.207], [4.562, 5.721, 14.891], [6.018, 4.936, 16.386], [0.264, 1.435, 13.622], [1.988, 7.11, 19.55], [1.544, 1.8, 15.674], [7.739, 10.231, 18.388], [5.831, 0.813, 14.133], [4.226, 3.379, 18.181], [8.561, 6.397, 17.843], [7.246, 8.241, 13.594], [9.853, 4.211, 15.864], [1.173, 3.336, 18.475], [2.847, 0.811, 17.764], [5.155, 1.454, 17.6], [8.444, 8.98, 15.28], [0.574, 7.214, 15.073], [4.14, 1.136, 15.607], [10.389, 5.388, 14.083], [3.245, 9.229, 13.555]]}, "structure_after_r2SCAN": {"cell_angstrom": [10.5, 10.5, 29.0], "elements": "O O O O O O Si O Si Si Si O O O O O Si Si Si O O O O O O Si Si Si O O O Si O O O O Si O O O O Si O O O O Si Si O O Si Si O O Si O O O O O Si Si Si Si O O O Si O O O Si O O Hf O O Hf O Hf O O O Hf O Hf O O O O Hf O Hf Hf Hf Hf O O O O O O Hf O O O Hf O Hf O O O O Hf O O Hf Hf O O O Hf O O Hf O Hf O O O Hf Hf O O O Hf Hf O O O O Hf O O O Y O Y Y O O Y O O Y O O O Y O O O Y Y", "tags": "10111001101101000101001001100010000101111001000010001111001111100101010121112212222122111221211121121122211112112222121221122112211122122111222111111111111111111111", "positions_angstrom": [[7.682, 2.574, 9.716], [5.072, 6.774, 6.403], [6.2, 5.653, 9.066], [7.327, 4.468, 11.239], [0.78, 7.905, 11.788], [7.881, 7.636, 6.065], [1.552, 8.604, 6.408], [5.71, 7.756, 10.674], [4.765, 5.012, 9.342], [4.148, 9.952, 6.24], [8.171, 0.074, 11.552], [3.217, 7.699, 11.54], [2.979, 3.093, 6.31], [2.967, 2.985, 11.543], [3.766, 5.393, 8.132], [9.77, 1.144, 8.497], [4.413, 2.364, 6.541], [2.41, 0.848, 16.013], [8.202, 1.289, 8.901], [4.183, 5.595, 10.734], [1.189, 4.68, 7.892], [5.832, 3.13, 6.233], [1.078, 10.353, 12.509], [2.469, 7.542, 7.272], [9.342, 5.638, 5.344], [1.805, 6.83, 11.19], [4.056, 1.76, 11.549], [9.357, 4.074, 5.791], [6.7, 7.83, 8.257], [0.802, 9.751, 7.271], [1.34, 6.529, 9.674], [0.252, 5.694, 8.753], [4.373, 0.968, 5.693], [9.897, 6.681, 7.752], [2.63, 5.498, 5.809], [8.135, 6.854, 10.319], [3.447, 0.871, 8.694], [5.681, 2.262, 11.734], [0.632, 9.867, 9.892], [5.216, 3.532, 9.726], [9.24, 5.756, 12.337], [7.42, 2.819, 6.513], [1.883, 1.278, 8.511], [3.349, 4.221, 13.832], [0.444, 3.66, 5.703], [4.423, 2.023, 8.13], [1.805, 4.212, 6.435], [0.62, 0.262, 8.511], [6.964, 10.135, 12.523], [3.784, 10.035, 7.833], [9.432, 7.019, 6.212], [6.34, 7.835, 6.679], [3.862, 0.801, 12.806], [9.746, 4.929, 9.792], [6.73, 7.068, 9.616], [1.82, 5.491, 12.084], [8.34, 2.939, 5.105], [7.462, 1.465, 7.446], [5.348, 6.633, 12.983], [3.836, 0.799, 10.253], [2.301, 3.995, 12.661], [8.652, 5.416, 10.924], [4.663, 6.9, 11.568], [3.541, 6.37, 6.858], [8.438, 3.956, 7.189], [7.798, 0.084, 9.921], [2.795, 9.296, 5.535], [6.526, 3.194, 10.638], [5.598, 9.187, 6.115], [9.217, 9.313, 11.704], [0.24, 7.899, 5.669], [0.308, 9.422, 11.435], [7.277, 3.407, 21.772], [8.119, 6.456, 15.088], [2.49, 3.429, 19.466], [2.905, 7.391, 14.476], [7.276, 10.408, 21.773], [3.438, 1.653, 22.27], [0.767, 9.459, 19.635], [0.773, 6.902, 23.365], [7.32, 1.655, 23.73], [9.805, 6.904, 21.971], [9.804, 3.404, 21.973], [7.724, 3.358, 19.584], [2.068, 5.153, 23.741], [0.773, 3.402, 23.365], [9.513, 9.298, 17.434], [8.43, 3.371, 17.693], [6.103, 2.133, 19.427], [7.32, 5.155, 23.728], [6.027, 3.402, 23.359], [3.303, 8.569, 20.27], [8.69, 5.154, 22.257], [9.516, 10.229, 19.239], [7.746, 5.03, 16.644], [6.387, 0.245, 19.863], [10.127, 1.653, 23.785], [3.365, 6.297, 16.87], [9.82, 1.147, 17.793], [4.881, 1.652, 23.791], [2.03, 9.863, 15.41], [4.762, 10.406, 18.872], [0.773, 10.402, 23.365], [10.126, 5.154, 23.787], [2.027, 6.906, 21.784], [3.182, 5.328, 19.872], [-0.173, 2.801, 16.839], [8.581, 5.151, 20.197], [8.304, 0.312, 16.455], [9.803, 10.402, 21.974], [0.843, 3.52, 13.189], [3.104, 1.656, 20.148], [4.551, 10.403, 21.978], [6.027, 6.902, 23.358], [2.068, 1.656, 23.742], [4.88, 8.652, 23.79], [9.355, 7.694, 16.354], [8.69, 1.653, 22.258], [8.608, 1.505, 20.165], [2.025, 3.407, 21.782], [7.278, 6.907, 21.772], [4.668, 5.533, 18.222], [2.594, 8.757, 17.895], [2.068, 8.655, 23.739], [3.44, 8.652, 22.268], [8.398, 8.609, 20.088], [7.417, 6.787, 19.607], [4.88, 5.153, 23.79], [7.319, 8.654, 23.727], [0.561, 7.045, 17.517], [2.716, 10.224, 19.352], [2.014, 7.801, 16.303], [10.126, 8.652, 23.787], [4.551, 3.403, 21.978], [9.205, 1.631, 15.259], [6.027, 10.402, 23.36], [8.691, 8.653, 22.257], [8.927, 1.393, 12.046], [6.527, 1.19, 16.068], [6.55, 4.815, 18.749], [4.552, 6.902, 21.976], [3.438, 5.152, 22.269], [2.025, 10.409, 21.783], [5.597, 7.137, 19.043], [5.184, 9.179, 14.212], [4.287, 5.804, 14.836], [5.774, 5.109, 16.311], [0.001, 1.549, 13.557], [1.692, 7.326, 19.485], [1.284, 1.932, 15.555], [7.466, 10.411, 18.329], [5.669, 0.758, 14.102], [3.936, 3.578, 18.098], [8.275, 6.604, 17.738], [7.03, 8.18, 13.687], [9.635, 4.422, 15.76], [0.918, 3.53, 18.357], [2.563, 0.968, 17.628], [4.854, 1.66, 17.494], [8.18, 9.19, 15.244], [0.3, 7.457, 14.998], [3.901, 1.226, 15.488], [10.34, 5.549, 14.056], [3.012, 9.282, 13.477]]}, "run_times": ["melt and quench of 2 cells with the learned potential PET-MAD, 64 runs (164 atoms): 2,638 to 8,267 s each on 4 vCPUs (AMD EPYC, Intel Xeon).", "r²SCAN relaxation, 128 runs (164 atoms): 107 to 719 s each on 16 vCPUs (AMD EPYC, Intel Xeon).", "HSE06 single point, 4 runs (164 atoms): 399 to 619 s each on 16 vCPUs (AMD EPYC, Intel Xeon)."]}